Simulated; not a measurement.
{"formula": "In(OH)3", "space_group": "R-3", "property": "an insulator's quasiparticle gap, as photoemission measures it", "method": {"name": "G₀W₀, starting from the crystal as relaxed in r²SCAN", "program": "dft", "settings": {"start": "r²SCAN"}, "as_run": ["G₀W₀ from r²SCAN, by the DFT code, on the structure that r²SCAN relaxed in the DFT code, with the screening's full dependence on frequency and without spin–orbit coupling or phonons."], "by_quantity": ["band gap, least direct gap: G₀W₀ from r²SCAN"], "in_general": "One step of many-body perturbation theory corrects a starting functional's band edges for screened exchange and correlation. Excitons, phonons and spin–orbit coupling, which usually lower absorption edges, are left out. Started from r²SCAN it averaged 0.1 eV above 24 simple solids' measured gaps, and started from HSE06 0.3, scattering by 0.2. From r²SCAN, shallow filled d levels left gaps too narrow, by 1.4 eV in CuCl and 0.5 in ZnO, probably partly because our basis is incomplete. The DFT code calculates the quasiparticle levels. Our own scripts extrapolate them in plane waves and k-points, interpolate the corrections onto the crystal's denser bands, and for heavy atoms may estimate spin–orbit coupling from its effect in r²SCAN.", "caveats": ["The real crystal is cubic, with each H in one of two places at random. This is an ordered model of it."]}, "notes": ["G₀W₀ from r²SCAN, by the DFT code, on the structure that r²SCAN relaxed in the DFT code, with the screening's full dependence on frequency and without spin–orbit coupling or phonons."], "structure": {"cell": {"a": 11.324, "c": 6.859}, "sites": [["In", "3a", 0, 0, 0], ["In", "9e", 0.5, 0, 0], ["O", "18f", 0.0074, 0.1629, 0.1759], ["O", "18f", 0.0528, 0.2732, 0.6037], ["H", "18f", 0.0235, 0.5992, 0.6505], ["H", "18f", 0.0734, 0.8807, 0.7382]], "relaxed_in": "r²SCAN", "starting_structure": "a calculated one from the Materials Project"}, "values": {"band_gap_by_G₀W₀_from_r²SCAN_in_eV": 5.64, "least_direct_gap_by_G₀W₀_from_r²SCAN_in_eV": 5.78, "excess_of_the_least_direct_gap_over_the_band_gap_by_G₀W₀_from_r²SCAN_in_eV": 0.14}, "notes_on_the_results": {"notes": ["Band gap by G₀W₀: 5.64 eV, indirect, from the zone-boundary point k = (0, 1, 0.5) to Γ. The least direct gap is 5.78 eV, at Γ. Here k is in the reciprocal axes of the conventional cell.", "In r²SCAN, G₀W₀'s two edge states lie 3.57 eV apart. With bare exact exchange in place of r²SCAN's exchange and correlation they would lie 12.6 eV apart, so screening takes back 7.0 eV. The quasiparticles' weights Z are 0.79 at the top and 0.85 at the bottom.", "Convergence: 32 k-points, with the screening and the empty bands cut off at 100 eV, give an unconverged 5.18 eV. Extrapolating the mesh, from 8 and 32 points, changes that by −0.01 eV. Extrapolating the basis, by runs with harder PAW files and cutoffs of up to 260 eV on a coarser mesh, and by a remainder that is fitted to higher cutoffs in small cells, changes it by +0.48 eV. The numerical error is about ±0.08 eV, mostly from the basis.", "Spin–orbit coupling changes r²SCAN's gap by under 0.02 eV."], "on_the_method": {"caveats": ["The numerical error is about ±0.08 eV, mostly from the basis."], "uncertainty_of_the_calculation": {"band gap": "0.08 eV"}}}, "run_times": {"this_calculation": ["G₀W₀@r²SCAN quasiparticle energies with their ground state, 4 runs (28 atoms): from 12 s (2 k-points, 645 bands, 100 eV screening cutoff) to 27 s (2 k-points, 1,306 bands, 165 eV screening cutoff) on 4 vCPUs (AMD EPYC), summing to 73 s.", "G₀W₀@r²SCAN quasiparticle energies with their ground state, 2 runs (28 atoms): 20 s (32 k-points, 645 bands, 100 eV screening cutoff) and 42 s (2 k-points, 2,501 bands, 260 eV screening cutoff) on 16 vCPUs.", "r²SCAN single point with band energies (28 atoms, 32 k-points, bands at 6 k-points): 7 s on 4 vCPUs (AMD EPYC).", "r²SCAN+SOC single point with band energies (28 atoms, 32 k-points, with a search for the band edges over many further k-points): 9 s on 16 vCPUs (AMD EPYC).", "Together these used 24 vCPU-minutes."]}}